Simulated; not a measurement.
{"formula": "AgTeSe3", "space_group": "C2/m", "property": "band gap", "method": {"name": "HSE06, without phonons or spin–orbit coupling, but for the values that name the coupling", "program": "dft", "known_error": "In our tests HSE06 closed several narrow gaps, of up to 0.3 eV, and an optical one of 0.75 eV. A zero can also be false where the real crystal has a lower symmetry."}, "notes": ["The calculation keeps the crystal's symmetry, so it could miss a gap that needs orbitals or charges to order, or atoms to pair."], "caution": "The crystal's structure or ground state is in some doubt; see the notes after the results.", "structure": {"cell": {"a": 19.036, "b": 4.69, "c": 6.425, "beta": 82.03}, "sites": [["Ag", "4i", 0.0381, 0, 0.2796], ["Te", "4i", 0.3448, 0, 0.2134], ["Se", "4i", 0.0897, 0, 0.8553], ["Se", "4i", 0.3029, 0, 0.8383], ["Se", "4i", 0.4127, 0, 0.6183]], "relaxed_in": "r²SCAN+rVV10", "starting_structure": "a calculated one from the Alexandria database"}, "values": {"band_gap_eV": 0.0, "band_gap_with_spin_orbit_eV": 0.0}, "ground_state": {"method": "r²SCAN+rVV10", "program": "dft", "energy_above_hull_meV_per_atom": 93, "band_gap_eV": 0.0, "band_gap_with_spin_orbit_eV": 0.0, "magnetic_order": "none"}, "notes_on_the_results": {"notes": ["When HSE06 is made self-consistent with spin–orbit coupling, there is still no gap.", "The remaining notes are on the crystal's structure and ground state.", "The crystal's relaxation moved far from the starting structure."]}, "run_times": {"this_property": ["HSE06 single point with band energies (10 atoms, 64 k-points, bands at 10 k-points): 28 s on 16 vCPUs (AMD EPYC).", "HSE06 single point (10 atoms, 64 k-points): 20 s on 16 vCPUs (AMD EPYC).", "r²SCAN+SOC single point with band energies (10 atoms, 135 k-points, with a search for the band edges over many further k-points): 62 s on 16 vCPUs (Intel Xeon).", "HSE06+SOC single point with band energies (10 atoms, 64 k-points, bands at 3 k-points): 5.2 min on 32 vCPUs (Intel Xeon).", "r²SCAN single point (10 atoms, 36 k-points): 7 s on 4 vCPUs (Intel Xeon).", "r²SCAN single point (10 atoms, 360 k-points): 14 s on 16 vCPUs (AMD EPYC).", "r²SCAN single point with band energies (10 atoms, 162 k-points, bands at 236 k-points): 9 s on 16 vCPUs (AMD EPYC).", "Together these used 3.4 vCPU-hours."]}}